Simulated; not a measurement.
{"formula": "Cs3RbCd2H8", "space_group": "P-3m1", "property": "relaxed structure and formation energy", "method": {"name": "r²SCAN", "program": "dft", "known_error": "On compounds other than oxides and halides in our tests, it missed measured formation enthalpies by 0.06 eV per atom and volumes by 1.6% on average. Its competing phases and elements may have used any of our builds. Put on one zero, their energies agreed within 0.13 meV per atom in nine of ten, but about one magnetic run in fifty ended in another state."}, "notes": ["A learned potential took the relaxation's first steps, and DFT finished it. No distortion of lower symmetry was looked for, except any that an order of spins or orbitals brings, so the crystal may be unstable against one.", "The hull is built from a list of measured and predicted phases of these elements, in the same method. Most of those were relaxed by a learned potential and then loosely by DFT, which in a few left the potential's cell as it was.", "The formation energy leaves out zero-point energy, which matters with so much hydrogen.", "A label such as Cs1 counts that element's sites, in the structure's order.", "The formation energy is relative to bcc Cs, bcc Rb, hcp Cd and H₂ molecules.", "Our list of phases has no other structure of this formula, so none was compared.", "The gap in r²SCAN is typically 20 to 30% too narrow, by our tests."], "structure": {"cell": {"a": 6.624, "c": 8.69}, "sites": [["Cs", "1a", 0, 0, 0], ["Cs", "2d", "1/3", "2/3", 0.3201], ["Rb", "1b", 0, 0, 0.5], ["Cd", "2d", "1/3", "2/3", 0.7792], ["H", "2d", "1/3", "2/3", 0.9847], ["H", "6i", 0.1847, 0.8153, 0.6982]], "relaxed_in": "r²SCAN", "before_relaxation": {"source": "a calculated one from the Alexandria database", "space_group": "P-3m1", "cell": {"a": 6.637, "c": 8.692}, "sites": [["Cs", "1a", 0, 0, 0], ["Cs", "2d", "1/3", "2/3", 0.3165], ["Rb", "1b", 0, 0, 0.5], ["Cd", "2d", "1/3", "2/3", 0.7785], ["H", "2d", "1/3", "2/3", 0.9861], ["H", "6i", 0.1831, 0.8169, 0.6996]]}}, "values": {"formation_energy_eV_per_atom": -0.233, "energy_above_hull_meV_per_atom": 23, "cohesive_energy_eV_per_atom": 1.92, "band_gap_eV": 3.98, "gap_is_direct": false, "least_direct_gap_eV": 4.21, "density_g_per_cm3": 3.61, "volume_Å3_per_atom": 23.59, "magnetic_order": "none", "dimensions_of_bonding": 3, "is_polar": false, "nearest_neighbours_Å": {"Cd–H": 1.79, "Rb–H": 2.73, "Cs–H": 2.92}, "neighbours": {"Cs1": "12 H (6 at 3.37 and 6 at 3.83 Å)", "Cs2": "7 H (1 at 2.92 and 6 at 3.32 Å)", "Rb": "6 H at 2.73 Å [RbH₆ octahedron, angles 84 to 96°]", "Cd": "4 H (1 at 1.79 and 3 at 1.84 Å) [CdH₄ tetrahedron, angles 106 to 112°]", "H1": "1 Cd at 1.79 Å and 4 Cs (1 at 2.92 and 3 at 3.83 Å)", "H2": "1 Cd at 1.84 Å, 1 Rb at 2.73 Å and 3 Cs (2 at 3.32 and 1 at 3.37 Å)"}, "shortest_distances_of_other_pairs_Å": {"Cs–Cd": 3.92}, "lowest_mixture_of_other_formulas": [{"formula": "Cs2CdH4", "space_group": "Pnma", "share_of_atoms": 0.75, "formation_energy_eV_per_atom": -0.262, "structure_is_by_analogy": true}, {"formula": "Rb2CdH4", "space_group": "Pnma", "share_of_atoms": 0.25, "formation_energy_eV_per_atom": -0.239, "structure_is_by_analogy": true}], "energy_above_that_mixture_meV_per_atom": 23}, "notes_on_the_results": {"notes": ["No moments survive from a start with parallel spins.", "The band gap is indirect, from Γ to M. The least direct gap lies at a point near k = (0.31, 0.31, 0). Here k is in the reciprocal axes of the conventional cell."]}, "run_times": {"relaxation_and_ground_state": ["The learned potential PET-MAD, first guess at the structure, which DFT may not use (14 atoms): 10 s on 4 vCPUs (AMD EPYC).", "r²SCAN single point, 2 runs (14 atoms): 14 s (36 k-points, spin-polarised) and 15 s (144 k-points) on 4 vCPUs (Intel Xeon).", "r²SCAN relaxation (14 atoms, 36 k-points, 5 steps): 21 s on 4 vCPUs (Intel Xeon).", "r²SCAN single point with band energies (14 atoms, 36 k-points, bands at 46 k-points): 9 s on 16 vCPUs (Intel Xeon).", "r²SCAN single point with band energies, 2 runs (14 atoms, 36 k-points): 15 s (bands at 14 k-points) and 16 s (bands at 21 k-points) on 4 vCPUs (Intel Xeon).", "Together these used 8.5 vCPU-minutes."]}}